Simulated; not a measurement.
{"formula": "Ba3MnRu2O9", "space_group": "P-3m1", "property": "lattice thermal conductivity", "of": {"temperature_K": 600}, "method": {"name": "the phonons' Boltzmann equation with three-phonon, four-phonon and isotope scattering but none by spins, and wave-like tunnelling between branches, on forces from r²SCAN+U", "program": "The DFT code, phono3py 4.13 and FourPhonon 1.3, with our own scripts for the force constants", "known_error": "In our test of r²SCAN near 300 K on 7 crystals with such strongly damped phonons, it was typically a factor of 1.4 from the measured value, and mostly too low. None of those was a metal or a magnet, or held hydrogen."}, "notes": ["The crystal is taken as perfectly ordered, and any mixing of its elements on one kind of site, as in a solid solution, would usually lower the conductivity, and greatly if their masses differ widely.", "The conductivity is a mean over directions, for the perfect lattice as it is at 0 K, whether or not that survives to this temperature.", "The force constants were fitted to the forces in 44 randomly displaced supercells, with Born charges found by perturbation theory with PBEsol+U, on the crystal as relaxed in that, with a U of 3.9 eV on Mn and 3.5 eV on Ru.", "The forces are those of the antiferromagnetic state that was calculated, at 0 K. Heat that the spins carry is left out, and so is their scattering of phonons. That scattering would lower the lattice's part, above all where the spins are disordered. In our test at 300 K, MnF₂, MnO and MnTe, and NiO and Fe₂O₃ with a U, came out at 0.7 to 1.4 times their measured conductivities, but Cr₂O₃ at 3.4 times.", "The strongest bonds set the cubic forces' share, which says little of a loosely held atom.", "The carriers' medians are weighted by the heat that each mode carries, and that of the free path needn't be the product of the other two. These medians follow whichever modes still carry the heat, so more scattering can raise them.", "Branches are counted from the lowest at each wavevector.", "The phonons' mesh has 567 wavevectors, and a listed mode's share of the heat is that of all its equivalent wavevectors together. The modes nearest Γ also stand for the longer waves that the mesh misses, so their shares, and those of the lowest frequencies, depend on the mesh.", "Tunnelling between branches is in the conductivity, and is left out of the shares of the heat and of the medians.", "An element's sites are numbered in the order in which the structure lists them.", "The heat capacity and the diffusivity too are the vibrations' alone.", "Wavevectors q are in the reciprocal axes of the conventional cell.", "The remaining notes are on the crystal's structure and ground state.", "r²SCAN+U can choose the wrong magnetic order, or give one to a crystal that really has none."], "caution": "Some of these results are doubtful; see the notes after them.", "structure": {"cell": {"a": 5.725, "c": 7.025}, "sites": [["Ba", "1a", 0, 0, 0], ["Ba", "2d", "1/3", "2/3", 0.3335], ["Mn", "1b", 0, 0, 0.5], ["Ru", "2d", "1/3", "2/3", 0.8316], ["O", "3e", 0.5, 0, 0], ["O", "6i", 0.1744, 0.8256, 0.6782]], "relaxed_in": "r²SCAN+U (U = 1.7 eV on Mn)", "starting_structure": "a calculated one from the Alexandria database"}, "values": {"conductivity_W_per_m_K": 2.5, "conductivity_by_axis_W_per_m_K": {"a": 2.5, "b": 2.5, "c": 2.3}, "isotopically_pure_conductivity_W_per_m_K": 2.5, "conductivity_in_100_nm_grains_W_per_m_K": 2.1, "conductivity_by_axis_within_one_100_nm_grain_W_per_m_K": {"a": 2.2, "b": 2.2, "c": 2.0}, "frequency_below_which_heat_is_carried_in_100_nm_grains_cm-1": {"50%": 75, "90%": 212}, "percent_of_heat_by_the_lowest_three_branches_in_100_nm_grains": 65, "lattice_thermal_diffusivity_mm2_per_s": 0.84, "isochoric_heat_capacity_MJ_per_m3_K": 2.95, "heat_carriers": {"median_free_path_nm": 12, "median_speed_km_per_s": 3.0, "median_lifetime_ps": 3.7, "percent_of_heat_capacity_that_carries_half_the_heat": 0.66}, "frequency_below_which_heat_is_carried_cm-1": {"50%": 64, "90%": 190}, "percent_of_heat_by_frequency_cm-1": {"0 to 50": 36, "50 to 100": 38, "100 to 150": 8, "150 to 200": 10, "200 to 250": 3, "250 to 300": 1, "over 300": 5}, "percent_of_heat_by_branch": {"1": 19, "2": 24, "3": 29, "4": 1, "5": 2, "6": 1, "7 to 45": 24}, "modes_that_carry_the_most_heat": [{"branch": 3, "at": "q = (1/9, 0, 0)", "equivalent_wavevectors": 6, "frequency_cm-1": 45, "speed_km_per_s": 5.8, "lifetime_ps": 13, "percent_of_heat": 9.2}, {"branch": 3, "at": "q = (0, 0, 1/7)", "equivalent_wavevectors": 2, "frequency_cm-1": 41, "speed_km_per_s": 5.9, "lifetime_ps": 16, "percent_of_heat": 3.9}, {"branch": 3, "at": "q = (1/9, 0, 1/7)", "equivalent_wavevectors": 6, "frequency_cm-1": 59, "speed_km_per_s": 5.5, "lifetime_ps": 6.9, "percent_of_heat": 3.7}, {"branch": 2, "at": "q = (1/9, 0, 0)", "equivalent_wavevectors": 6, "frequency_cm-1": 25, "speed_km_per_s": 3.4, "lifetime_ps": 14, "percent_of_heat": 3.4}, {"branch": 3, "at": "q = (0, 1/9, 1/7)", "equivalent_wavevectors": 6, "frequency_cm-1": 56, "speed_km_per_s": 5.3, "lifetime_ps": 5.9, "percent_of_heat": 2.9}, {"branch": 1, "at": "q = (0, 1/9, 1/7)", "equivalent_wavevectors": 6, "frequency_cm-1": 36, "speed_km_per_s": 3.4, "lifetime_ps": 14, "percent_of_heat": 2.7}, {"branch": 2, "at": "q = (0, 1/9, 1/7)", "equivalent_wavevectors": 6, "frequency_cm-1": 36, "speed_km_per_s": 3.4, "lifetime_ps": 12, "percent_of_heat": 2.5}, {"branch": 3, "at": "q = (1/9, 1/9, 1/7)", "equivalent_wavevectors": 12, "frequency_cm-1": 82, "speed_km_per_s": 4.7, "lifetime_ps": 3.7, "percent_of_heat": 2.4}], "heat_capacity_weighted_anharmonic_linewidth_percent_of_frequency": 5.1, "cubic_forces_at_classical_thermal_displacements_percent_of_harmonic": 24, "four_phonon_percent_of_heat_carrying_phonons_scattering": 13, "tunnelling_percent_of_conductivity": 22}, "ground_state": {"method": "r²SCAN+U", "program": "dft", "energy_above_hull_meV_per_atom": 0, "magnetic_order": "antiferromagnetic"}, "notes_on_the_results": {"notes": ["The conductivity would be 13% higher without four-phonon scattering, and unchanged in the relaxation-time approximation.", "Our own correction for the longest sound waves, which phono3py's mesh samples poorly, gives 11% of the conductivity.", "The grains' walls are taken to scatter every phonon. The conductivity in grains includes 0.54 W/(m K) of tunnelling, which was calculated again with the walls' scattering added to the modes' widths. The values by axis within one grain include tunnelling.", "Tunnelling isn't calculated again for the mean values without four-phonon scattering and with one isotope of each element, but is held at 0.54 W/(m K).", "By the fitted force constants, the lowest optical mode at Γ is 106 cm⁻¹, moving the atoms mostly along c, with 95% of its kinetic energy on Ba (95% on Ba2); and the lowest mode of the waves that double the cell, at A, is 64 cm⁻¹, moving the atoms mostly perpendicular to c, with 59% of its kinetic energy on Ba (38% on Ba1 and 21% on Ba2), 26% on Ru and 16% on O. A mode can be low because its atoms are heavy, so these shares needn't show which atom is held most loosely.", "At 600 K its phonons are strongly damped. Heat then also shifts their frequencies, which is left out, and can change the value by a third or more.", "A separate calculation of its harmonic spectrum, by frozen waves, found no imaginary mode at its own wavevectors.", "The remaining notes are on the crystal's structure and ground state.", "The crystal has moments on Ru, which has no U, and in our tests on such compounds the gap in r²SCAN+U was typically a third of HSE06's.", "The ground state leaves out spin–orbit coupling, which is strong on Ru, and can change or remove the moments, and with them the order and any gap."]}, "run_times": {"this_property": ["Drawing of randomly displaced supercells: 2 s on 4 vCPUs (AMD EPYC).", "r²SCAN+U single point, 48 runs (spin-polarised): from 37 s (120 atoms, 3 k-points) to 5.1 min (150 atoms, 8 k-points) on 16 vCPUs (Intel Xeon), summing to 98 min.", "PBEsol+U single point (30 atoms, 36 k-points, spin-polarised): 27 s on 4 vCPUs (Intel Xeon).", "PBEsol+U single point (30 atoms, 144 k-points, spin-polarised): 17 s on 16 vCPUs (Intel Xeon).", "PBEsol+U relaxation (30 atoms, 36 k-points, spin-polarised, 6 steps): 19 s on 16 vCPUs (Intel Xeon).", "PBEsol+U single point with band energies, 2 runs (30 atoms, 144 k-points, spin-polarised): 23 s (bands at 15 k-points) and 29 s (bands at 33 k-points) on 16 vCPUs (Intel Xeon).", "PBEsol+U DFPT permittivity and Born charges with their ground state (30 atoms, 72 k-points, further k-points of its own for the field's response, spin-polarised): 94 s on 16 vCPUs (Intel Xeon).", "phono3py and FourPhonon, phonon Boltzmann transport with three-phonon scattering and randomly sampled four-phonon processes, after a fit of force constants to given forces (15 atoms, 567 three-phonon q-points): 4.4 min on 16 vCPUs (Intel Xeon).", "Together these used 28 vCPU-hours."]}}